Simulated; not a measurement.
{"formula": "PdCr6S8", "space_group": "R-3", "property": "band gap and magnetic moments under pressure", "method": {"name": "r²SCAN, from cells of slightly less and more volume with the shape and atoms relaxed, at 0 K", "program": "dft", "known_error": "In our tests of r²SCAN on nine mostly stiff crystals without moments, the gap's dE/d ln V was on average 1.0 eV from the measured one and its dE/dP 7 meV per GPa, though a soft crystal's error per GPa can be many times that, and those tests say nothing of a magnet's slopes."}, "notes": ["The remaining notes are on the crystal's structure and ground state.", "r²SCAN can choose the wrong magnetic order, or give one to a crystal that really has none."], "caution": "Some of these results are doubtful; see the notes after them.", "structure": {"cell": {"a": 9.531, "c": 10.254}, "sites": [["Pd", "3a", 0, 0, 0], ["Cr", "18f", 0.0167, 0.1865, 0.3801], ["S", "6c", 0, 0, 0.224], ["S", "18f", 0.0369, 0.4018, 0.2598]], "relaxed_in": "r²SCAN", "starting_structure": "a calculated one from the Alexandria database"}, "values": {"gap_slope_with_pressure_meV_per_GPa": -2.8, "gap_slope_with_log_volume_eV": 0.14, "least_direct_gap_slope_with_log_volume_eV": -0.29, "log_moment_slope_with_log_volume": 0.61, "hydrostatic_bulk_modulus_GPa": 49.2}, "ground_state": {"method": "r²SCAN", "program": "dft", "energy_above_hull_meV_per_atom": 149, "band_gap_eV": 0.13, "magnetic_order": "antiferromagnetic"}, "notes_on_the_results": {"notes": ["With 1% less and more volume (steps of 0.01 in ln V), and the shape and atoms relaxed, in the same magnetic order, the pressure changes by +0.50 and −0.48 GPa, which is a bulk modulus of 49.2 GPa. Each 1% of volume changes a by 0.43% and c by 0.13%.", "The r²SCAN gap changes by −1 meV when squeezed and by +1 meV when stretched, so dE/d ln V is 0.14 eV and dE/dP is −2.8 meV per GPa.", "The least direct gap changes by +3 meV when squeezed and by −3 meV when stretched, so its dE/d ln V is −0.29 eV and its dE/dP is 5.9 meV per GPa.", "The integral of the spin density's size, which is 1.26 μB per atom, changes by −0.61% when squeezed and by +0.60% when stretched, so d ln m/d ln V is 0.61.", "A slope of under 1 eV in the volume is within the method's error, so even its sign is unsure.", "The remaining notes are on the crystal's structure and ground state.", "Calculated moments can open a gap as narrow as this crystal's in one that is really a metal, as r²SCAN's do in TaSe₂, though a real gap may also be wider."]}, "run_times": {"this_property": ["r²SCAN relaxation in a fixed cell, 5 runs (15 atoms, 160 k-points, spin-polarised): from 14 s (2 steps) to 28 s (4 steps) on 16 vCPUs (AMD EPYC), summing to 98 s.", "r²SCAN single point with band energies, 3 runs (15 atoms, 160 k-points, bands at 81 k-points, spin-polarised): 21 to 29 s each on 16 vCPUs (AMD EPYC), summing to 78 s.", "Together these used 47 vCPU-minutes."]}}